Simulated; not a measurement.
{"formula": "Mg5Pd2Pt", "space_group": "Pbam", "property": "relaxed structure and formation energy", "method": {"name": "r²SCAN", "program": "our DFT code", "known_error": "On alloys and other crystals with few anions or none in our tests, it missed measured formation enthalpies by 0.05 eV per atom and volumes by 1.5% on average. Its competing phases and elements may have used any of our builds. Put on one zero, their energies agreed within 0.13 meV per atom in nine of ten, but about one magnetic run in fifty ended in another state."}, "notes": ["A learned potential took the relaxation's first steps, and DFT finished it. No distortion of lower symmetry was looked for, except any that an order of spins or orbitals brings, so the crystal may be unstable against one.", "The values with spin–orbit coupling rest on a further run, with no atom moved. All the others leave it out. In our tests on six compounds, our DFT code and VASP differed by 0.01 eV per atom on average in the coupling's effect on the formation energy.", "The hull is built from a list of measured and predicted phases of these elements, in the same method. Most of those were relaxed by a learned potential and then loosely by DFT, which in a few left the potential's cell as it was.", "In our tests the cohesive energies of 22 transition metals missed by 0.4 eV per atom on average, and a compound carries its elements' errors in proportion.", "The states at the Fermi level are averaged over about 0.1 eV.", "A label such as Mg1 counts that element's sites, in the structure's order.", "The formation energy is relative to hcp Mg, fcc Pd (ferromagnetic in r²SCAN, unlike the real metal; the moments lower that metal by about 10 meV per Pd atom) and fcc Pt.", "Our list of phases has no other structure of this formula, so none was compared."], "structure": {"cell": {"a": 5.61, "b": 10.991, "c": 4.388}, "sites": [["Mg", "2a", 0, 0, 0], ["Mg", "4g", 0.1093, 0.2663, 0], ["Mg", "4h", 0.1755, 0.6067, 0.5], ["Pd", "4h", 0.1653, 0.8615, 0.5], ["Pt", "2c", 0, 0.5, 0]], "relaxed_in": "r²SCAN", "before_relaxation": {"source": "a calculated one from the Alexandria database", "space_group": "Pbam", "cell": {"a": 5.635, "b": 11.186, "c": 4.39}, "sites": [["Mg", "2a", 0, 0, 0], ["Mg", "4g", 0.0986, 0.2659, 0], ["Mg", "4h", 0.1802, 0.6061, 0.5], ["Pd", "4h", 0.1707, 0.8595, 0.5], ["Pt", "2c", 0, 0.5, 0]]}}, "values": {"formation_energy_eV_per_atom": -0.62, "energy_above_hull_meV_per_atom": 48, "cohesive_energy_eV_per_atom": 3.42, "band_gap_eV": 0.0, "states_at_fermi_level_per_eV_per_atom": 0.28, "unenhanced_sommerfeld_coefficient_mJ_per_K2_per_mol_of_atoms": 0.66, "density_g_per_cm3": 6.5, "volume_Å3_per_atom": 16.91, "magnetic_order": "none", "formation_energy_with_spin_orbit_eV_per_atom": -0.608, "band_gap_with_spin_orbit_eV": 0.0, "states_at_fermi_level_with_spin_orbit_per_eV_per_atom": 0.28, "dimensions_of_bonding": 3, "is_polar": false, "nearest_neighbours_Å": {"Mg–Pt": 2.64, "Mg–Pd": 2.74}, "neighbours": {"Mg1": "2 Pt at 2.81 Å, 4 Pd at 2.83 Å and 6 Mg (2 at 2.99 and 4 at 3.08 Å)", "Mg2": "1 Pt at 2.64 Å, 4 Pd (2 at 2.74 and 2 at 3.03 Å) and 7 Mg at 2.83 to 3.06 Å", "Mg3": "2 Pt at 2.68 Å, 4 Pd at 2.77 to 2.88 Å and 7 Mg (2 at 3.05, 3 at 3.06 and 2 at 3.08 Å)", "Pd": "10 Mg at 2.74 to 3.03 Å", "Pt": "8 Mg (2 at 2.64, 4 at 2.68 and 2 at 2.81 Å) [cube]"}, "shortest_distances_of_other_pairs_Å": {"Pd–Pt": 3.26, "Pd–Pd": 3.57}, "lowest_mixture_of_other_formulas": [{"formula": "MgPd", "space_group": "Pm-3m", "share_of_atoms": 0.5, "formation_energy_eV_per_atom": -0.717, "structure_is_from": "the Materials Project"}, {"formula": "Mg3Pt", "space_group": "P6_3cm", "share_of_atoms": 0.5, "formation_energy_eV_per_atom": -0.62, "structure_is_from": "the Materials Project"}], "energy_above_that_mixture_meV_per_atom": 48}, "notes_on_the_results": {"notes": ["No lower state came from starting with parallel spins."]}, "run_times": {"relaxation_and_ground_state": ["The learned potential PET-MAD, first guess at the structure, which DFT may not use (16 atoms): 14 s on 4 vCPUs (AMD EPYC).", "Our DFT code, r²SCAN single point, 2 runs (16 atoms): 19 s (120 k-points, light settings) and 26 s (40 k-points, spin-polarised) on 4 vCPUs (Intel Xeon).", "Our DFT code, r²SCAN single point, 3 runs (16 atoms): from 19 s to 19 s (both of those: 120 k-points, spin-polarised, light settings) on 16 vCPUs (Intel Xeon), summing to 57 s.", "Our DFT code, r²SCAN relaxation, 2 runs (16 atoms, 4 steps): 8 s (168 k-points) and 33 s (336 k-points) on 16 vCPUs.", "Our DFT code, r²SCAN single point with band energies (16 atoms, 168 k-points, bands at 177 k-points): 18 s on 16 vCPUs (Intel Xeon).", "Our DFT code, r²SCAN single point with density of states (16 atoms, 64 k-points, 512-point k-mesh for the density of states): 13 s on 16 vCPUs (Intel Xeon).", "Our DFT code, r²SCAN+SOC single point with density of states (16 atoms, 64 k-points, 512-point k-mesh for the density of states): 60 s on 16 vCPUs (Intel Xeon).", "Together these used 54 vCPU-minutes."]}}